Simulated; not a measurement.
{"formula": "Ba6RhIn2", "space_group": "P2_1/c", "property": "magnetic moments under pressure", "method": {"name": "r²SCAN, from cells of slightly less and more volume with the shape and atoms relaxed, at 0 K", "program": "dft", "known_error": "In our tests of r²SCAN on three strongly magnetic metals, the net moment's fall with pressure was within 12% of the measured one in two of them, but three times too small in YFe₂, and in 29 crystals whose d ln m/d ln V was 1 or more, another meta-GGA found no magnetic order in half, and typically differed by a factor of two in the rest."}, "notes": ["The remaining notes are on the crystal's structure and ground state.", "r²SCAN can give a metal moments that are too large, or that the real one lacks, and can choose the wrong order."], "values": {"log_moment_slope_with_log_volume": 0.85, "hydrostatic_bulk_modulus_GPa": 13.9}, "structure": {"cell": {"a": 8.119, "b": 8.847, "c": 14.216, "beta": 124.77}, "sites": [["Ba", "4e", 0.1508, 0.0231, 0.2469], ["Ba", "4e", 0.2269, 0.7007, 0.0508], ["Ba", "4e", 0.3555, 0.1773, 0.0492], ["Rh", "2a", 0, 0, 0], ["In", "4e", 0.2759, 0.0867, 0.7487]], "relaxed_in": "r²SCAN", "starting_structure": "a calculated one from the Alexandria database"}, "ground_state": {"method": "r²SCAN", "program": "dft", "energy_above_hull_meV_per_atom": 18, "magnetic_order": "ferromagnetic"}, "notes_on_the_results": {"notes": ["With 2% less and more volume (steps of 0.02 in ln V), and the shape and atoms relaxed, in the same magnetic order, the pressure changes by +0.28 and −0.27 GPa, which is a bulk modulus of 13.9 GPa. Each 1% of volume changes a by 0.22%, b by 0.56% and c by 0.22%, and the angles too.", "The integral of the spin density's size, which is 0.36 μB per atom, changes by −1.71% when squeezed and by +1.71% when stretched, so d ln m/d ln V is 0.85. The net moment changes by −0.004 and −0.001 μB per formula unit."]}, "run_times": {"this_property": ["r²SCAN relaxation in a fixed cell, 7 runs (18 atoms, 120 k-points, spin-polarised): from 2.3 min (1 step) to 7.8 min (3 steps) on 16 vCPUs (Intel Xeon), summing to 37 min."]}}